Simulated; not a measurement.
{"formula": "SrIn2USe4", "space_group": "P2/m", "property": "magnetic ground state among collinear orders", "method": {"name": "r²SCAN+rVV10", "program": "dft", "known_error": "On compounds of Ce, Yb and the actinides in our tests, it told rightly whether a magnet has a net moment or is an antiferromagnet in 29 of 41, and gave moments to 30 of 43 that have no magnetic order. Its competing phases and elements may have used any of our builds. Put on one zero, their energies agreed within 0.13 meV per atom in nine of ten, but about one magnetic run in fifty ended in another state."}, "notes": ["The moments are spins alone, and a site's is that within a sphere whose radius is about 0.4 of its atom's shortest bond.", "A label such as Se1 counts that element's sites, in the structure's order.", "The values with spin–orbit coupling rest on a further run, with no atom moved and the spins started along c. All the others leave it out. A small change in an actinide's spin doesn't show that the coupling matters little.", "A partly filled 5f shell has several states in r²SCAN, and a calculation can end in one that is up to 0.1 eV per atom above the lowest, with another gap and another ranking of the magnetic orders.", "The moments on uranium are the spins alone, without the orbital moment, which opposes the spin and is usually as large or larger. The real moments on uranium, and their order, may be quite different, or they may vanish.", "r²SCAN puts the filled 5f levels of uranium too high and the empty ones too low, so the real gap may be much wider than r²SCAN's.", "With spin–orbit coupling a gap in r²SCAN+rVV10 is usually too narrow, so it needn't be nearer the real one than the gap without."], "caution": "Some of these results are doubtful; see the notes after them.", "structure": {"cell": {"a": 7.396, "b": 4.284, "c": 7.96, "beta": 107.95}, "sites": [["Sr", "1a", 0, 0, 0], ["In", "1f", 0, 0.5, 0.5], ["In", "1g", 0.5, 0, 0.5], ["U", "1e", 0.5, 0.5, 0], ["Se", "2m", 0.2815, 0, 0.7846], ["Se", "2n", 0.268, 0.5, 0.219]], "relaxed_in": "r²SCAN+rVV10", "starting_structure": "a calculated one from the Alexandria database"}, "values": {"magnetic_order": "antiferromagnetic", "kind_of_order_is_decided_in_this_method": true, "net_moment_μB_per_formula_unit": 0.0, "site_moments_μB": {"U": [2.05, -2.05], "Se1": [0.04, -0.04], "Se2": [0.05, -0.05]}, "with_spin_orbit": {"sizes_of_spin_moments_μB": {"U": 1.92}}, "without_it_on_the_same_k_points": {"sizes_of_spin_moments_μB": {"U": 2.06}}, "list_of_orders": [{"order": "the ground state's order (spins opposed in none of the U–U pairs at 4.29 Å, none at 7.40 Å and all at 7.96 Å)", "energy_meV_per_magnetic_atom": -6.4}, {"order": "spins opposed in none of the U–U pairs at 4.29 Å, all at 7.40 Å and all at 7.96 Å", "energy_meV_per_magnetic_atom": -3.3}, {"order": "spins opposed in none of the U–U pairs at 4.29 Å, all at 7.40 Å and none at 7.96 Å", "energy_meV_per_magnetic_atom": -2.8}, {"order": "parallel spins", "energy_meV_per_magnetic_atom": 0}, {"order": "spins opposed in all of the U–U pairs at 4.29 Å, none at 7.40 Å and all at 7.96 Å", "energy_meV_per_magnetic_atom": 4.3}]}, "ground_state": {"method": "r²SCAN+rVV10", "program": "dft", "energy_above_hull_meV_per_atom": 109}, "notes_on_the_results": {"notes": ["By their coarse meshes of k-points, the list's energies can be several meV off.", "Spins are parallel out to 7.40 Å, and opposed in all of the U–U pairs at 7.96 Å and in none at 8.55 Å. The spins form alternating (001) layers, 7.6 Å apart.", "This is the lowest state found from nine collinear starts. The list's distances and energies, per U, are from rougher runs with fewer k-points, on the structure relaxed from parallel spins. With the two compared states relaxed and with the full k-points, this state lies 6.4 meV per U below parallel spins. The list leaves out further states, from +4.8 up."]}}